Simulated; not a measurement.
{"formula": "PoO(OH)2", "space_group": "P2_12_12_1", "property": "relaxed structure and formation energy", "method": {"name": "r²SCAN+rVV10", "program": "our DFT code", "known_error": "On layered crystals in our tests, it missed measured formation enthalpies by 0.08 eV per atom and volumes by 1.9% on average."}, "notes": ["A learned potential took the relaxation's first steps, and DFT finished it. No distortion of lower symmetry was looked for, except any that an order of spins or orbitals brings, so the crystal may be unstable against one.", "The values with spin–orbit coupling rest on a further run, with no atom moved. All the others leave it out. In our tests on six compounds, our DFT code and VASP differed by 0.01 eV per atom on average in the coupling's effect on the formation energy.", "The hull is built from a list of measured and predicted phases of these elements, in the same method. Most of those were relaxed by a learned potential and then loosely by DFT, which in a few left the potential's cell as it was.", "Without spin–orbit coupling, which lowers free atoms of Tl, Pb, Bi and Po, the cohesive energy is too high.", "The density takes Po's mass number as 209.", "The formation energy leaves out zero-point energy, which matters with so much hydrogen.", "A label such as O1 counts that element's sites, in the structure's order.", "Nearly all the compounds of Po from which the hull is built are copies of like elements' compounds, so a missing competing phase is likelier than usual.", "Polonium has no stable isotope, so this crystal is radioactive.", "Without spin–orbit coupling, the gap in r²SCAN+rVV10 of a compound of Pb, Bi or Po can be far wider than the real one, as it is in PbTe and Bi₂Te₃.", "With spin–orbit coupling a gap in r²SCAN+rVV10 is usually too narrow, so it needn't be nearer the real one than the gap without."], "values": {"formation_energy_eV_per_atom": -1.097, "energy_above_hull_meV_per_atom": 16, "cohesive_energy_eV_per_atom": 3.71, "band_gap_eV": 3.63, "gap_is_direct": false, "least_direct_gap_eV": 3.75, "density_g_per_cm3": 6.79, "volume_Å3_per_atom": 10.55, "magnetic_order": "none", "formation_energy_with_spin_orbit_eV_per_atom": -0.99, "band_gap_with_spin_orbit_eV": 2.7, "least_direct_gap_with_spin_orbit_eV": 2.77, "dimensions_of_bonding": 3, "is_polar": false, "nearest_neighbours_Å": {"O–H": 1.0, "Po–O": 2.08}, "neighbours": {"Po": "6 O at 2.08 to 2.59 Å", "O1": "1 H at 1.00 Å and 2 Po at 2.20 and 2.42 Å (Po–O–Po 118°)", "O2": "1 H at 1.00 Å and 2 Po at 2.10 and 2.59 Å (Po–O–Po 143°)", "O3": "2 H at 1.64 and 1.66 Å (bonded to other atoms) and 2 Po at 2.08 and 2.23 Å (Po–O–Po 129°)", "H1": "1 O at 1.00 Å, facing 1 O at 1.66 Å (O–H···O 172°)", "H2": "1 O at 1.00 Å, facing 1 O at 1.64 Å (O–H···O 171°)"}, "shortest_distances_of_other_pairs_Å": {"Po–Po": 3.9}, "lowest_mixture_of_other_formulas": [{"formula": "H2O", "space_group": "R-3", "share_of_atoms": 0.5, "formation_energy_eV_per_atom": -1.067, "structure_is_from": "the Materials Project"}, {"formula": "PoO2", "space_group": "Pbca", "share_of_atoms": 0.5, "formation_energy_eV_per_atom": -1.159, "structure_is_by_analogy": true}], "energy_above_that_mixture_meV_per_atom": 16}, "structure": {"cell": {"a": 4.707, "b": 6.163, "c": 8.73}, "sites": [["Po", "4a", 0.1638, 0.0036, 0.0369], ["O", "4a", 0.0512, 0.6734, 0.8992], ["O", "4a", 0.1059, 0.99, 0.3315], ["O", "4a", 0.13, 0.7121, 0.5998], ["H", "4a", 0.0644, 0.6951, 0.7862], ["H", "4a", 0.0849, 0.4276, 0.144]], "relaxed_in": "r²SCAN+rVV10", "before_relaxation": {"source": "a guess, made by putting other elements into another crystal's structure, with its cell estimated from like compounds, by learned potentials and a fit to DFT's volumes", "space_group": "P2_12_12_1", "cell": {"a": 4.917, "b": 6.124, "c": 8.947}, "sites": [["Po", "4a", 0.1722, 0.0104, 0.0351], ["O", "4a", 0.0327, 0.6818, 0.8986], ["O", "4a", 0.1091, 0.9822, 0.3364], ["O", "4a", 0.125, 0.7049, 0.6014], ["H", "4a", 0.0513, 0.6938, 0.7888], ["H", "4a", 0.0796, 0.4396, 0.1366]]}}, "notes_on_the_results": {"notes": ["Through its 6 O, Po shares corners with 6 Po (Po–O–Po 118 to 143°).", "The strongest bonds, judged by their lengths, form a three-dimensional network, which would be layers without the Po–O bonds of 2.59 Å or more.", "The formation energy is relative to simple cubic Po, O₂ molecules and H₂ molecules.", "The PoO₂ in the mixture lies 55 meV per atom below a measured form, which is in space group Fm-3m (COD 1534201).", "Another structure of this formula, one built by analogy with a form of H₂SeO₃, in space group P2_1, lies 27 meV per atom above the crystal.", "The relaxed crystal is itself among the listed phases, one built by analogy with a form of H₂SeO₃.", "No moments survive from a start with parallel spins.", "The band gap is indirect, from a point near k = (0.36, 0.31, 0.05) to Γ. The least direct gap lies at Γ. Here k is in the reciprocal axes of the conventional cell."]}, "run_times": {"relaxation_and_ground_state": ["The learned potential PET-MAD, first guess at the structure, which DFT may not use (24 atoms): 14 s on 4 vCPUs (Intel Xeon).", "Our DFT code, r²SCAN+rVV10 single point, 2 runs (24 atoms, 36 k-points): 25 s and 82 s (spin-polarised) on 4 vCPUs (Intel Xeon).", "Our DFT code, r²SCAN+rVV10 relaxation, 2 runs (24 atoms): 41 s (160 k-points, 2 steps) and 4.1 min (36 k-points, 29 steps) on 16 vCPUs (Intel Xeon).", "Our DFT code, r²SCAN+rVV10 single point with band energies, 2 runs (24 atoms, 36 k-points): 14 s (bands at 29 k-points) and 28 s (bands at 79 k-points) on 16 vCPUs (Intel Xeon).", "Our DFT code, r²SCAN+rVV10+SOC single point with band energies, 2 runs (24 atoms, 36 k-points): 86 s (bands at 15 k-points) and 11 min (with a search for the band edges over many further k-points) on 16 vCPUs (Intel Xeon).", "Together these used 4.8 vCPU-hours."]}}